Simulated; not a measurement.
{"formula": "GeNb2O6", "space_group": "R3", "property": "piezoelectric response", "method": {"name": "r²SCAN, from the Berry phases and stresses of strained cells, the Born charges and the vibrations at Γ, at 0 K", "program": "dft", "known_error": "In our tests of r²SCAN on three crystals like wurtzite, d₃₃ was 2 to 20% from the measured one, and a soft crystal's coefficients, or those whose electrons' and atoms' parts largely cancel, can be much further off."}, "notes": ["The coefficients are the independent ones of one domain, in Voigt's notation, with x along a and y in the plane of a and b. e is for a held strain, and d for a free crystal. Both change sign in the inverted crystal.", "The remaining notes are on the crystal's structure and ground state.", "The gap in r²SCAN is typically 20 to 30% too narrow, by our tests."], "caution": "The crystal's structure or ground state is in some doubt; see the notes after the results.", "structure": {"cell": {"a": 10.488, "c": 11.602}, "sites": [["Ge", "3a", 0, 0, 0], ["Ge", "3a", 0, 0, 0.2357], ["Ge", "3a", 0, 0, 0.5684], ["Nb", "9b", 0.0031, 0.657, 0.8131], ["Nb", "9b", 0.017, 0.3392, 0.1092], ["O", "9b", 0.0214, 0.5107, 0.428], ["O", "9b", 0.0514, 0.6772, 0.9641], ["O", "9b", 0.0508, 0.3797, 0.9576], ["O", "9b", 0.0836, 0.1675, 0.113], ["O", "9b", 0.1814, 0.3651, 0.4883], ["O", "9b", 0.194, 0.0979, 0.4863]], "relaxed_in": "r²SCAN", "starting_structure": "a guess, made by putting other elements into another crystal's structure, and relaxing or resizing it with learned potentials"}, "values": {"largest_longitudinal_e_C_per_m2": 0.82, "largest_longitudinal_d_pC_per_N": 9.0, "largest_shear_d_pC_per_N": 17.4, "size_of_hydrostatic_d_pC_per_N": 0.4, "largest_longitudinal_g_mV_m_per_N": 20.9, "largest_thickness_coupling_k2_percent": 1.1, "largest_shear_thickness_coupling_k2_percent": 2.5, "largest_clamped_film_e31f_C_per_m2": 0.88, "largest_harvesting_figure_GPa": 1.6, "e_C_per_m2": {"e11": 0.02, "e14": -0.01, "e15": -0.45, "e22": 0.63, "e31": -0.1, "e33": 0.14}, "d_pC_per_N": {"d11": 0.4, "d14": -0.9, "d15": -10.9, "d22": 6.7, "d31": -0.5, "d33": 1.3}, "elastic_constants_GPa": {"C11": 162, "C12": 71.7, "C13": 7.6, "C33": 115, "C44": 38.6, "C14": 2.2, "C15": 1.5}}, "ground_state": {"method": "r²SCAN", "program": "dft", "energy_above_hull_meV_per_atom": 72, "magnetic_order": "none"}, "notes_on_the_results": {"notes": ["The longitudinal e is largest in size along (x, y, z) = (0.00, −0.94, 0.34), at −0.82 C/m². Of that, −0.11 comes from the electrons with the atoms held, and −0.71 from the atoms' shifts, to which the vibration at 65 cm⁻¹ (93% Ge, by kinetic energy) gives −0.39.", "A plate's most nearly longitudinal thickness vibration has a coupling k² of up to 1.1%, with the plate's normal along (x, y, z) = (0.70, 0.43, 0.57). Along it, the static permittivity with the cell held is 42.0, and the stiffness against stretching is 126 GPa. A shear thickness vibration's k² is up to 2.5%, with the normal along (x, y, z) = (1.00, 0.00, 0.10). Its motion is along (x, y, z) = (−0.02, 0.93, 0.36), with an e of 0.74 C/m² in size and a stiffness at zero field of 45.6 GPa. The static permittivity along that normal is 53.5.", "In a film that its substrate holds in the plane, the transverse coefficient e₃₁,f, which is the charge on its faces for a stretch in the plane, is up to 0.88 C/m² in size, with the film's normal along (x, y, z) = (−0.02, 1.00, 0.00). With that normal, e₃₁,f is −0.88 C/m² for a stretch along (x, y, z) = (1.00, 0.02, −0.02), against −0.03 for one across that. Of the −0.88, −0.29 comes from the electrons with the atoms held, and −0.59 from the atoms' shifts, to which the vibration at 233 cm⁻¹ (53% O and 39% Nb, by kinetic energy) gives −0.69. The harvesting figure e₃₁,f²/ε is up to 1.6 GPa, with the normal along (x, y, z) = (0.79, 0.48, 0.39), where e₃₁,f is 0.83 C/m² in size and the film's relative permittivity is 48.9.", "In size, the largest longitudinal d is 9.0 pC/N, along (x, y, z) = (0.00, −0.94, 0.35). The largest voltage coefficient g of a plate with electrodes on its faces, which is d over the free crystal's permittivity, both along its normal, is 20.9 mV m/N, along (x, y, z) = (0.00, −0.86, 0.50). The largest shear coefficient of any cut is 17.4 pC/N in size, with the field along a, and the shear in a plane that contains the field. The hydrostatic coefficient, which is the polarisation that an equal pressure on all sides gives, is 0.4 pC/N in size. For a field along the polar axis, in whichever sense gives the larger result, the least of the three principal strain coefficients is −0.5 pC/N. That is no further from zero than its error of 0.8 pC/N, so its sign isn't settled.", "The remaining notes are on the crystal's structure and ground state.", "Another structure of this formula, one built by analogy with a form of SnNb₂O₆, in space group Cc, lies 55 meV per atom below the crystal."]}, "run_times": {"this_property": ["r²SCAN DFPT Γ-point phonons, permittivity and Born charges with their ground state (27 atoms, 54 k-points, further k-points of its own for the field's response): 3.1 min on 16 vCPUs (Intel Xeon).", "r²SCAN single point with Berry-phase polarisation (27 atoms, 4×4×4 k-mesh): 54 s on 4 vCPUs (Intel Xeon).", "r²SCAN single point with Berry-phase polarisation, 4 runs (27 atoms, 4×4×4 k-mesh): 23 to 28 s each on 16 vCPUs (Intel Xeon), summing to 1.7 min.", "Together these used 81 vCPU-minutes."]}}